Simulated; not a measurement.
{"formula": "MnS2", "space_group": "Pnnm", "property": "surface energy and work function", "of": {"face": "(1 0 0)", "termination": "S, with Mn at 1.40 Å beneath it as cut"}, "method": {"name": "r²SCAN on a slab", "program": "dft", "known_error": "In our r²SCAN tests on four faces of Fe and Ni, work functions were 0.25 to 1.0 eV too low, and Fe's mean surface energy matched measurement; other magnets' are untested."}, "notes": ["The slab was started in the crystal's magnetic order, and no other was tried at the face.", "The surface stress is rough: in our test on one face of a metal, it went from 0.8 to 1.9 N/m with the mesh and the thickness.", "The moments are sizes, for each element's outermost atoms, however deep those lie. Each is within a sphere whose radius is about 0.4 of its atom's shortest bond, so a change in that bond at the face changes the value by that alone.", "The cut isn't flat, but goes round some atoms.", "The cut breaks 9.7 Mn–S (2.46 Å) bonds per nm², besides 9.7 S–S (2.74 Å) contacts, for the two new faces together.", "The slab is bare and stoichiometric. A learned potential (PET-OMat) chose its cut and starting positions, from which r²SCAN relaxed it. A reconstruction may have been missed, and no other thickness was tried.", "The remaining notes are on the crystal's structure and ground state.", "Without a U, r²SCAN can turn an insulating sulfide or selenide with moments into a metal, as r²SCAN did GaV₄S₈ in our tests, though most such metals had no gap in HSE06 either.", "r²SCAN can give a metal moments that are too large, or that the real one lacks, and can choose the wrong order.", "r²SCAN's large moments on Mn made several metals' volumes over 5% too large in our tests."], "caution": "Some of these results are doubtful; see the notes after them.", "values": {"surface_energy_J_per_m2": 0.35, "work_function_eV": 6.4, "tensile_surface_stress_averaged_over_directions_N_per_m": 1.2, "outer_atoms_move_out_from_slab_middle_A": {"S": -0.14}, "moment_within_spheres_of_topmost_atoms_μB": {"Mn": 3.26}, "their_moment_within_spheres_in_the_crystal_μB": {"Mn": 3.49}}, "structure": {"cell": {"a": 5.058, "b": 5.938, "c": 3.481}, "sites": [["Mn", "2a", 0, 0, 0], ["S", "4g", 0.2229, 0.3685, 0]], "relaxed_in": "r²SCAN", "starting_structure": "a calculated one from the Materials Project", "slab": {"atoms": 18, "thickness_A": 15.2, "surface_cell": {"a": 3.48, "b": 5.94, "gamma": 90.0}}}, "ground_state": {"method": "r²SCAN", "program": "dft", "energy_above_hull_meV_per_atom": 160, "magnetic_order": "ferromagnetic"}, "notes_on_the_results": {"notes": ["The atoms of so soft a crystal can stay where the learned potential left them, with forces under the limit, so the outer atoms' moves are unsure.", "The remaining notes are on the crystal's structure and ground state.", "The crystal lies 160 meV per atom above another structure of this formula, one built by analogy with a form of VS₂, in space group P-3m1."]}, "run_times": {"this_property": ["The learned potential PET-OMat, first guess at the structure, which DFT may not use (6 atoms): 10 s on 4 vCPUs (AMD EPYC).", "The learned potential PET-OMat, screening and relaxations of candidate slabs, 4 runs (at most 96 atoms): from 22 s (1 face) to 3.1 min (14 faces) on 16 vCPUs, summing to 4.4 min.", "r²SCAN relaxation in a fixed cell, 3 runs (spin-polarised, cell with vacuum): from 30 s (12 atoms, 88 k-points, 6 steps) to 51 s (24 atoms, 42 k-points, 7 steps) on 16 vCPUs (AMD EPYC), summing to 2.0 min.", "r²SCAN single point, 6 runs (spin-polarised): from 15 s (12 atoms, 176 k-points, cell with vacuum) to 53 s (18 atoms, 160 k-points, cell with vacuum) on 16 vCPUs (AMD EPYC), summing to 2.9 min.", "Together these used 2.5 vCPU-hours.", "These runs were for 3 cuts of its faces together."]}}